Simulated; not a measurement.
{"formula": "Cu4S2Cl5", "space_group": "P-1", "property": "relaxed structure and formation energy", "method": {"name": "r²SCAN", "program": "dft", "known_error": "On oxides and halides in our tests, it missed measured formation enthalpies by 0.07 eV per atom and volumes by 1% on average. Its competing phases and elements may have used any of our builds. Put on one zero, their energies agreed within 0.13 meV per atom in nine of ten, but about one magnetic run in fifty ended in another state."}, "notes": ["The hull is built from a list of measured and predicted phases of these elements, in the same method. Most of those were relaxed by a learned potential and then loosely by DFT, which in a few left the potential's cell as it was.", "In our tests the cohesive energies of 22 transition metals missed by 0.4 eV per atom on average, and a compound carries its elements' errors in proportion.", "The states at the Fermi level are averaged over about 0.1 eV.", "A label such as Cu1 counts that element's sites, in the structure's order.", "The formation energy is relative to fcc Cu, orthorhombic S₈ and Cl₂ molecules.", "Our list of phases has no other structure of this formula, so none was compared.", "r²SCAN binds monovalent Cu in halides too weakly against divalent Cu and the metal, by 0.3 to 0.5 eV for each Cu atom in our tests against measurement. So it makes the real CuCl, CuBr and CuI unstable, and halides with less Cu too stable.", "Without a U, r²SCAN can turn an insulating oxide or halide with moments into a metal.", "r²SCAN can give a metal moments that are too large, or that the real one lacks, and can choose the wrong order."], "structure": {"cell": {"a": 3.657, "b": 8.261, "c": 8.659, "alpha": 74.77, "beta": 82.91, "gamma": 86.32}, "sites": [["Cu", "2i", 0.0333, 0.2553, 0.0338], ["Cu", "2i", 0.3808, 0.45, 0.3397], ["S", "2i", 0.4638, 0.5907, 0.0615], ["Cl", "1a", 0, 0, 0], ["Cl", "2i", 0.0164, 0.2536, 0.3036], ["Cl", "2i", 0.2968, 0.3423, 0.6185]], "relaxed_in": "r²SCAN", "before_relaxation": {"source": "a calculated one from the Alexandria database", "space_group": "P-1", "cell": {"a": 3.743, "b": 8.274, "c": 8.716, "alpha": 73.71, "beta": 84.81, "gamma": 85.25}, "sites": [["Cu", "2i", 0.053, 0.2544, 0.0351], ["Cu", "2i", 0.3835, 0.4515, 0.34], ["S", "2i", 0.4613, 0.5898, 0.06], ["Cl", "1a", 0, 0, 0], ["Cl", "2i", 0.0692, 0.2466, 0.3026], ["Cl", "2i", 0.3171, 0.3404, 0.6212]]}}, "values": {"formation_energy_eV_per_atom": -0.578, "energy_above_hull_meV_per_atom": 19, "cohesive_energy_eV_per_atom": 3.12, "band_gap_eV": 0.0, "states_at_fermi_level_per_eV_per_atom": 0.24, "unenhanced_sommerfeld_coefficient_mJ_per_K2_per_mol_of_atoms": 0.57, "density_g_per_cm3": 3.29, "volume_Å3_per_atom": 22.76, "magnetic_order": "antiferromagnetic", "kind_of_order_is_decided_in_this_method": true, "net_moment_μB_per_formula_unit": 0.0, "dimensions_of_bonding": 3, "is_polar": false, "nearest_neighbours_Å": {"S–S": 2.04, "Cu–Cl": 2.22}, "neighbours": {"Cu1": "2 Cl at 2.22 and 2.33 Å and 2 S at 2.25 and 2.26 Å [CuCl₂S₂ tetrahedron, angles 98 to 122°]", "Cu2": "5 Cl (3 at 2.27 to 2.33 and 2 at 2.78 to 2.96 Å) and 1 S at 2.37 Å [CuCl₅S octahedron, uneven bonds, angles 86 to 94°]", "S": "1 S at 2.04 Å and 3 Cu (1 at 2.25, 1 at 2.26 and 1 at 2.37 Å)", "Cl1": "2 Cu at 2.22 Å (180° apart)", "Cl2": "3 Cu (1 at 2.27, 1 at 2.33 and 1 at 2.78 Å, the nearest two 112° apart)", "Cl3": "3 Cu (1 at 2.27, 1 at 2.33 and 1 at 2.96 Å, the nearest two 92° apart)"}, "shortest_distances_of_other_pairs_Å": {"Cu–Cu": 3.32}, "lowest_mixture_of_other_formulas": [{"formula": "CuCl2", "space_group": "C2/m", "share_of_atoms": 0.636, "formation_energy_eV_per_atom": -0.755, "structure_is_from": "the Materials Project"}, {"formula": "CuS", "space_group": "R-3m", "share_of_atoms": 0.242, "formation_energy_eV_per_atom": -0.293, "structure_is_from": "our own calculations"}, {"formula": "CuS2Cl", "space_group": "P2_1/c", "share_of_atoms": 0.121, "formation_energy_eV_per_atom": -0.374, "structure_is_by_analogy": true}], "energy_above_that_mixture_meV_per_atom": 19}, "notes_on_the_results": {"notes": ["DFT reaches this structure both by itself and after a learned potential has taken the relaxation's first steps. No distortion of lower symmetry was looked for, except any that an order of spins or orbitals brings, so the crystal may be unstable against one.", "Through its 2 S and 2 Cl, Cu1 shares corners with 7 Cu (Cu–S/Cl–Cu 100 to 180°). Through its 1 S and 5 Cl, Cu2 shares edges with 4 Cu, and corners with 4 Cu (Cu–Cl/S–Cu 100 to 119°).", "The CuS in the mixture lies 8 meV per atom below a measured form, which is in space group P6_3/mmc (COD 9009723).", "The relaxed crystal is itself among the listed phases, one from Alexandria.", "Its electrons could fill whole bands, but these overlap the next by at least 1.04 eV."]}, "run_times": {"relaxation_and_ground_state": ["The learned potential PET-MAD, first guess at the structure, which DFT may not use (11 atoms): 16 s on 4 vCPUs (Intel Xeon).", "r²SCAN single point, 3 runs (11 atoms): from 12 s (72 k-points, light settings) to 30 s (36 k-points, spin-polarised) on 4 vCPUs (Intel Xeon), summing to 60 s.", "r²SCAN single point, 21 runs (spin-polarised): from 6 s (11 atoms, 84 k-points, light settings) to 69 s (22 atoms, 192 k-points) on 16 vCPUs, summing to 6.3 min.", "r²SCAN relaxation, 3 runs (spin-polarised): from 9 s (11 atoms, 63 k-points, 5 steps) to 82 s (22 atoms, 80 k-points, 7 steps) on 16 vCPUs, summing to 1.9 min.", "r²SCAN single point with band energies (22 atoms, 192 k-points, bands at 228 k-points, spin-polarised): 65 s on 16 vCPUs (AMD EPYC).", "Together these used 2.6 vCPU-hours."]}}